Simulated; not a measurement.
{"formula": "Ni3Ge", "space_group": "I4/mmm", "property": "orbital make-up of the electronic states", "method": {"name": "r²SCAN, with Löwdin's projections of the states", "program": "our DFT code", "known_error": "In our tests on 61 crystals, our DFT code and VASP agreed within 0.05 eV on a centre and 1 point on a share nine times in ten, but another choice of orbitals often changes a share by 10 to 60% of itself, and typically moves a centre by 0.1 eV, or by 0.3 for an early metal's d and 0.7 for a metal's p."}, "notes": ["Our DFT code projects the states on free atoms' orbitals, made orthogonal by Löwdin's method, and our own script averages over energy, so counts and shares are approximate.", "A shell's centre is the mean energy of the middle 80% of its filled states, over all its element's atoms, and its marks are the means around their 10% and 90% points. Its count includes its share of the bonds, so a formally empty shell has one too.", "Energies are from the Fermi level, and states are counted down to −12 eV, or −17 for Ge 4s and Ge 4p. A shell may have gaps between its marks, so its centre is a mean and needn't be a level. Weight in a distant band can pull a mark far out, and the centre too.", "Densities of states are of both spins, and are converged to about 5%, except beside narrow peaks and in dips. Those at the Fermi level are averaged over about 0.1 eV, so beside a steep edge they take in its tail.", "The rest of the states lies in shells that aren't named, such as most elements' outer s, or in no orbital, as between the atoms. Most metals' empty p shells aren't projected on, so their neighbours' counts and shares take in part of that weight."], "values": {"filled_shells": {"Ni 3d": {"electrons_per_atom": 8.9, "centre_eV": -2.01, "lower_mark_eV": -4.0, "upper_mark_eV": -0.5}, "Ge 4s": {"electrons_per_atom": 1.5, "centre_eV": -10.19, "lower_mark_eV": -11.7, "upper_mark_eV": -5.1}, "Ge 4p": {"electrons_per_atom": 3.2, "centre_eV": -4.95, "lower_mark_eV": -7.1, "upper_mark_eV": -2.1}}, "states_at_the_fermi_level_per_eV_per_atom": 0.54, "mean_states_per_eV_per_atom_in_ranges_from_the_fermi_level": {"−1.5 to 0 eV": 1.81, "−0.3 to 0 eV": 0.93, "0 to 0.3 eV": 0.5, "0 to 1.5 eV": 0.45}, "shares_at_the_fermi_level_percent": {"Ni 3d": 81, "Ge 4p": 10, "Ge 4s": 2, "the rest": 7}, "states_at_the_fermi_level_per_eV_per_atom_of_its_element": {"Ni 3d": 0.58, "Ge 4s": 0.036, "Ge 4p": 0.22}}, "structure": {"cell": {"a": 3.609, "c": 6.781}, "sites": [["Ni", "2a", 0, 0, 0], ["Ni", "4d", 0, 0.5, 0.25], ["Ge", "2b", 0, 0, 0.5]], "relaxed_in": "r²SCAN", "starting_structure": "a calculated one from the Open Quantum Materials Database"}, "ground_state": {"method": "r²SCAN", "program": "our DFT code", "energy_above_hull_meV_per_atom": 44, "magnetic_order": "none"}, "notes_on_the_results": {"notes": ["Within 1.5 eV of the Fermi level the density of states, per eV and atom and averaged over about 0.1 eV, is highest (2.99) at −1.15 eV. It stays above half of that from −1.98 to −0.83 eV, which reaches beyond those 1.5 eV. Within 1.5 eV of the Fermi level it is lowest (0.31) at the upper end of that range.", "The remaining notes are on the crystal's structure and ground state.", "The crystal lies 44 meV per atom above another structure of this formula, one from the Materials Project in space group Pm-3m."]}, "run_times": {"this_property": ["Our DFT code, r²SCAN single point with density of states (4 atoms, 11×11×11 k-mesh, 21×21×21 k-mesh for the density of states): 28 s on 4 vCPUs (AMD EPYC)."]}}